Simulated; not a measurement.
{"formula": "CuInS2", "space_group": "P-4m2", "property": "point defect", "of": {"defect": "F on S's site"}, "method": {"name": "r²SCAN supercell at one k-point, searched from several starting structures in PBEsol, corrected for its size, and set against HSE06's band edges, with the energies of the states that are stable or nearly so from a larger supercell of 96 atoms", "program": "VASP 6.6.1, with our DFT code for the band edges and the permittivity, and pydefect 0.10.1 for the correction", "known_error": "Twenty donors' levels were 0.15 eV from measured ones on average, but the seven deeper than 0.1 eV were 0.4 off and the worst 1.4; formation energies were 0.5 eV off for Schottky and Frenkel pairs, nearly all in halides, and a like calculation of neutral oxygen vacancies was 0.8 eV off; those tests had no larger supercell."}, "notes": ["F₂ is taken as no richer than at 1000 K and 1 bar, and all else is at 0 K.", "The remaining notes are on the crystal's structure and ground state.", "r²SCAN puts Cu's and Ag's filled d levels too high, so such a compound's gap is typically 0.6 to 1.1 eV too narrow, and can close."], "caution": "Some of these results are doubtful; see the notes after them.", "values": {"host_band_gap_eV": 1.12, "stable_charges": [1, -1], "further_charges_may_be_stable": true, "transition_levels": [{"charges": "+1/-1", "above_valence_band_eV": 1.06, "below_conduction_band_eV": 0.07}], "formation_energy_with_fermi_level_at_valence_band_top_eV": {"+1": 0.31, "-1": 2.43}, "formation_energy_with_fermi_level_in_mid_gap_eV": 0.87, "growth_for_these_energies": {"favours_the_defect": "most", "chemical_potentials_from_elements_at_0_K_eV": {"F": -3.66, "S": -1.15}, "in_equilibrium_with": ["elemental Cu", "solid InF₃ from the Materials Project", "solid InS from the Materials Project"]}}, "structure": {"cell": {"a": 3.932, "c": 5.49}, "sites": [["Cu", "1a", 0, 0, 0], ["In", "1c", 0.5, 0.5, 0.5], ["S", "2g", 0, 0.5, 0.2222]], "relaxed_in": "r²SCAN", "starting_structure": "a calculated one from the Open Quantum Materials Database"}, "ground_state": {"method": "r²SCAN", "program": "our DFT code", "energy_above_hull_meV_per_atom": 0, "magnetic_order": "none"}, "notes_on_the_results": {"notes": ["Charges from +1 to −1 were calculated, in a supercell of 48 atoms whose images lie 10.4 Å apart. There, at one mean-value k-point, away from Γ, VASP relaxed eleven defect structures with PBEsol, and then, with r²SCAN, the best at each charge that the defect held. A relaxation stops, often at its first step in the second functional, once it is predicted to gain under 4 meV more in the first or 8 meV in the second, and that gain is counted. One that runs out of steps may have up to 50 meV left. The size correction (after Kumagai and Oba) uses a static permittivity of 11.7 to 12.3 by axis. Across a direct gap of only 0.32 eV that permittivity may be too large, and so the correction too small.", "Aligned by the mean electrostatic potential, HSE06's valence-band top lies 0.68 eV below r²SCAN's, and its conduction-band bottom 0.10 eV above r²SCAN's, whose gap is 0.35 eV with the supercell's settings. Unless it is said below, a deep level stays put while those edges move, so its depth changes by that edge's shift.", "With r²SCAN, VASP also relaxed the states that are stable or nearly so in a larger supercell, of 96 atoms whose images lie 13.5 Å apart, and corrected them likewise. That changed their energies by +0.03 eV at +1, +0.03 eV at 0 and +0.02 eV at −1. The results include those changes, while the structures and any other state's energy are the first cell's. Counting from the valence-band top, the first cell alone gave (+1/−1) at 1.06 eV.", "The level (+1/−1) takes more than one electron at once, but there the charge 0 lies 0.05 eV higher by a hydrogen-like estimate, so near that a negative U isn't shown.", "At a charge of +1, it has 2 In at 2.16 Å, where S had 2 Cu at 2.31 Å and 2 In at 2.49 Å (of which 2 Cu are now 3.41 Å away), and lies 0.8 Å off the site. At a charge of −1, it has 1 In at 2.24 Å and 2 Cu at 2.28 to 2.32 Å, where S had 2 Cu at 2.31 Å and 2 In at 2.49 Å (of which 1 In is now 3.03 Å away), and lies 0.9 Å off the site.", "The level (+1/−1) lies so near the conduction-band bottom that the charge −1 may not be stable. Only the nearest neighbours are listed, so longer bonds may be left out.", "Another form of this crystal is 1 meV per atom lower, so this one may be unstable to a distortion that this supercell can't hold."]}, "run_times": {"this_property": ["Our DFT code, r²SCAN single point (4 atoms, 96 k-points): 11 s on 4 vCPUs (AMD EPYC 7R43).", "Our DFT code, HSE06 single point with band energies (4 atoms, 245 k-points, bands at 4 k-points): 37 s on 16 vCPUs (AMD EPYC).", "Our DFT code, r²SCAN single point with band energies (4 atoms, 216 k-points, bands at 4 k-points): 7 s on 4 vCPUs (AMD EPYC).", "Our DFT code, r²SCAN DFPT Γ-point phonons, permittivity and Born charges with their ground state (4 atoms, 490 k-points, 5,415-point k-mesh for the density and further k-points of its own for the field's response): 2.0 min on 4 vCPUs (Intel Xeon Platinum 8488C).", "pydefect, finite-size charge corrections, 12 runs: 2 to 3 s each on 4 vCPUs, summing to 26 s.", "Its runs, timed or not, include those on the perfect crystal, and any on an element, but not those behind its hull of competing phases."]}}